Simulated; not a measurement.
{"formula": "Ta3V", "space_group": "Cmcm", "property": "plasma frequency and Fermi velocity", "method": {"name": "r²SCAN", "program": "The DFT code and BoltzTraP2 26.3.1", "known_error": "In our tests on 28 metals, its plasma frequencies missed the measured ones by 13% in the median and were mostly too high, most of all in the magnets Fe and FeSn, at 1.7 and 2.6 times the measured."}, "notes": ["BoltzTraP2 interpolated the bands from 4367 irreducible k-points. The sums over the Fermi surface are at 300 K, without spin–orbit coupling. The plasma frequency is Drude's, unscreened. All electrons are taken to have one mean free path λ, which isn't calculated. Correlations that make electrons heavier are left out.", "These are the figures of the magnetic order that is given, and can change much with that order.", "The remaining notes are on the crystal's structure and ground state.", "r²SCAN can give a metal moments that are too large, or that the real one lacks, and can choose the wrong order."], "caution": "The crystal's structure or ground state is in some doubt; see the notes after the results.", "structure": {"cell": {"a": 6.485, "b": 9.238, "c": 4.59}, "sites": [["Ta", "4c", 0, 0.1254, 0.25], ["Ta", "8g", 0.2438, 0.3761, 0.25], ["V", "4c", 0, 0.6256, 0.25]], "relaxed_in": "r²SCAN", "starting_structure": "a calculated one from the Alexandria database"}, "values": {"plasma_frequency_eV": 3.86, "rms_fermi_velocity_1e5_m_per_s": 3.09, "resistivity_times_mean_free_path_1e-16_ohm_m2": 11.4, "lowest_plasma_frequency_eV": 3.73, "highest_plasma_frequency_eV": 4.07, "resistivity_times_mean_free_path_along_best_axis_1e-16_ohm_m2": 10.5, "resistivity_times_mean_free_path_along_worst_axis_1e-16_ohm_m2": 11.9}, "ground_state": {"method": "r²SCAN", "program": "dft", "energy_above_hull_meV_per_atom": 74, "magnetic_order": "antiferromagnetic"}, "notes_on_the_results": {"notes": ["The plasma frequency is 4.07 eV along b, 3.76 along a and 3.73 along c, with a root mean square of 3.86. On their own k-mesh, these sums have 1.03 states per eV and atom at the Fermi level.", "The resistivity times λ is 10.5 × 10⁻¹⁶ Ω m² along b, 11.8 along a and 11.9 along c, with a harmonic mean of 11.4.", "The remaining notes are on the crystal's structure and ground state.", "In its magnetic order, a distortion strains the crystal by up to 0.3% and shifts atoms by up to 0.01 Å, which is averaged out in the structure that is given."]}, "run_times": {"this_property": ["r²SCAN single point with band energies, 22 runs (16 atoms, 336 k-points, spin-polarised): from 50 s (bands at 78 k-points) to 6.5 min (bands at 436 k-points) on 16 vCPUs (Intel Xeon), summing to 46 min.", "BoltzTraP2, band interpolation and Boltzmann transport, 4 runs (16 atoms, 30 bands): from 4 s (78 irreducible k-points) to 16 s (1,516 irreducible k-points) on 4 vCPUs (AMD EPYC), summing to 31 s.", "BoltzTraP2, band interpolation and Boltzmann transport (16 atoms, 30 bands, 4,367 irreducible k-points): 48 s on 32 vCPUs (AMD EPYC).", "Together these used 13 vCPU-hours."]}}